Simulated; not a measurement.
{"formula": "ThNBr", "space_group": "P4/nmm", "property": "point defect", "of": {"defect": "N on Br's site"}, "method": {"name": "DD-RSH-CAM supercell at one k-point, with the atoms held where r²SCAN+rVV10 left them after a search in PBEsol, and corrected for its size", "program": "VASP 6.6.1, with our DFT code for the band gap and the permittivities, and pydefect 0.10.1 for the correction"}, "notes": ["Charges from +4 to −2 were calculated, in a supercell of 48 atoms whose images lie 11.2 Å apart. There, at one mean-value k-point, away from Γ, VASP relaxed 23 defect structures with PBEsol, and then, with r²SCAN+rVV10, the best at each charge that the defect held. A relaxation stops, often at its first step in the second functional, once it is predicted to gain under 4 meV more in the first or 8 meV in the second, and that gain is counted. One that runs out of steps may have up to 50 meV left. The size correction (after Kumagai and Oba) uses a static permittivity of 11 to 25 by axis.", "The remaining notes are on the crystal's structure and ground state.", "The gap in r²SCAN+rVV10 is typically 20 to 30% too narrow, by our tests."], "caution": "Some of these results are doubtful; see the notes after them.", "structure": {"origin_choice": 2, "cell": {"a": 4.093, "c": 7.585}, "sites": [["Th", "2c", 0.25, 0.25, 0.1514], ["N", "2a", 0.75, 0.25, 0], ["Br", "2c", 0.25, 0.25, 0.6334]], "relaxed_in": "r²SCAN+rVV10", "starting_structure": "a calculated one from the Materials Project"}, "values": {"host_band_gap_eV": 4.15, "stable_charges": [4, 3, 2, 1, 0, -2], "further_charges_may_be_stable": true, "transition_levels": [{"charges": "+4/+3", "above_valence_band_eV": 0.83, "below_conduction_band_eV": 3.32}, {"charges": "+3/+2", "above_valence_band_eV": 0.93, "below_conduction_band_eV": 3.22}, {"charges": "+2/+1", "above_valence_band_eV": 1.24, "below_conduction_band_eV": 2.91}, {"charges": "+1/0", "above_valence_band_eV": 1.71, "below_conduction_band_eV": 2.44}, {"charges": "0/-2", "above_valence_band_eV": 2.92, "below_conduction_band_eV": 1.23}]}, "ground_state": {"method": "r²SCAN+rVV10", "program": "our DFT code", "energy_above_hull_meV_per_atom": 0, "magnetic_order": "none"}, "notes_on_the_results": {"notes": ["VASP then ran DD-RSH-CAM on seven of the defect's structures and on the perfect cell, with the atoms held. Those are the states that were stable in r²SCAN or might become so, and the hybrid hasn't tested any other charge. The valence-band top is the perfect cell's highest level, moved by r²SCAN's step from its k-point to the true top, and the gap of 4.2 eV is DD-RSH-CAM's by our DFT code. These values leave out spin–orbit coupling, which hardly changes the ground state's gap. DD-RSH-CAM's share of exact exchange falls from 100% at short range to 17% at long range, which is the inverse of the crystal's electronic permittivity, and is half way between at 0.4 Å. Where a band edge is made of f levels, DD-RSH-CAM's gap can be far too wide. In our tests of CeO₂ and ThO₂, whose f shells are empty, it is 5.0 and 7.3 eV, where HSE06 gives 3.6 and 6.1.", "As the Fermi level rises through the gap, the defect's charge goes from +4 to +3, then +2, then +1, then 0, then −2. (+4/+3) lies 0.83 eV above the valence-band top and 3.32 eV below the conduction-band bottom. (+3/+2) lies 0.93 eV above the valence-band top and 3.22 eV below the conduction-band bottom. (+2/+1) lies 1.24 eV above the valence-band top and 2.91 eV below the conduction-band bottom. (+1/0) lies 1.71 eV above the valence-band top and 2.44 eV below the conduction-band bottom. (0/−2) lies 2.92 eV above the valence-band top and 1.23 eV below the conduction-band bottom. It takes more than one electron at once (negative U), and there the charge −1 lies 0.34 eV higher.", "Counting from the valence-band top, the study from r²SCAN+rVV10's energies, in HSE06's gap of 3.6 eV, has (+4/+3) at 0.55 eV; (+3/+2) at 0.66 eV; (+2/+1) at 0.93 eV; (+1/0) at 1.36 eV; (0/−2) at 2.35 eV. That puts (+4/+3) 3.08 eV, (+3/+2) 2.97 eV, (+2/+1) 2.70 eV, (+1/0) 2.27 eV and (0/−2) 1.28 eV below HSE06's conduction-band bottom.", "At a charge of −2, it has 5 Th at 2.27 to 3.45 Å, 4 N at 2.69 to 3.37 Å and 2 Br at 3.71 Å, where Br had 6 Th at 3.32 to 3.93 Å, 4 N at 3.45 Å and 4 Br at 3.53 Å (of which 1 Th is now 4.58 Å away and 2 Br are now 4.25 Å away), and lies 1.1 Å off the site. At a charge of 0, it has 4 N at 1.50 to 3.37 Å and 3 Th at 2.33 to 2.47 Å, where Br had 6 Th at 3.32 to 3.93 Å, 4 N at 3.45 Å and 4 Br at 3.53 Å (of which 3 Th are now 3.81 to 5.32 Å away and 4 Br are now 4.04 to 4.99 Å away), and lies 1.9 Å off the site. At a charge of +1, with one unpaired electron and 57% of the atoms' spin on one N, it has 4 N at 1.41 to 3.55 Å and 3 Th at 2.37 to 2.81 Å, where Br had 6 Th at 3.32 to 3.93 Å, 4 N at 3.45 Å and 4 Br at 3.53 Å (of which 3 Th are now 3.93 to 5.17 Å away and 4 Br are now 3.87 to 4.98 Å away), and lies 1.8 Å off the site. At a charge of +2, it has 4 N at 1.53 to 2.95 Å and 4 Th at 2.33 to 3.11 Å, where Br had 6 Th at 3.32 to 3.93 Å, 4 N at 3.45 Å and 4 Br at 3.53 Å (of which 2 Th are now 3.85 to 5.69 Å away and 4 Br are now 4.30 to 5.39 Å away), and lies 2.1 Å off the site. At a charge of +3, with one unpaired electron and 77% of the atoms' spin on three N, it has 4 N at 1.45 to 2.97 Å and 4 Th at 2.41 to 3.15 Å, where Br had 6 Th at 3.32 to 3.93 Å, 4 N at 3.45 Å and 4 Br at 3.53 Å (of which 2 Th are now 3.88 to 5.66 Å away and 4 Br are now 4.29 to 5.41 Å away), and lies 2.1 Å off the site.", "At a charge of +4, DD-RSH-CAM leaves a force of 1.8 eV/Å, net of any in the perfect cell, on an atom, so that state might gain up to some tenths of an eV by relaxing.", "Much of the conduction-band bottom lies on Th, whose 5f levels r²SCAN+rVV10 misplaces, so the defect's levels are less sure than usual.", "No charge more positive than +4 was calculated, though it may reach one, so a level may be missing. At a charge of +2 and +3 it has moved so far that it is really an interstitial beside a vacancy. Only the nearest neighbours are listed, so longer bonds may be left out.", "In r²SCAN another spin lay about as low at a charge of +2. The hybrid wasn't run with that spin, so such a charge may be more stable than it seems here.", "The charge +3 is stable by only 0.05 eV, which is within this method's error, so it may not be stable at all.", "The remaining notes are on the crystal's structure and ground state.", "The crystal's strongest bonds, judged by their lengths, formed layers before its relaxation, and now form a three-dimensional network."], "on_the_method": {"known_error": "This sort of defect wasn't checked systematically, but donors' levels deeper than 0.1 eV were 0.4 eV from measured ones on average, and anion vacancies' 0.2 eV."}}, "run_times": {"this_property": ["Our DFT code, r²SCAN DFPT permittivity and Born charges with their ground state (6 atoms, 64 k-points, further k-points of its own for the field's response): 13 s on 4 vCPUs (AMD EPYC).", "Our DFT code, RPA@r²SCAN dielectric matrix at one q-point with its ground state (6 atoms, 4 k-points, 1,141 empty bands, 150 eV screening cutoff): 7 s on 16 vCPUs (AMD EPYC).", "Our DFT code, DD-RSH-CAM single point (6 atoms, 64 k-points): 17 s on 16 vCPUs (AMD EPYC).", "Our DFT code, DD-RSH-CAM's screened stand-in single point with band energies (6 atoms, 64 k-points, bands at 1 k-point): 21 s on 16 vCPUs (AMD EPYC).", "Our DFT code, r²SCAN single point, 2 runs (6 atoms): 5 s (64 k-points) and 7 s (294 k-points) on 4 vCPUs (AMD EPYC).", "Our DFT code, r²SCAN single point with band energies, 2 runs (6 atoms, 64 k-points): 6 s (bands at 10 k-points) and 8 s (bands at 67 k-points) on 4 vCPUs (AMD EPYC).", "Our DFT code, HSE06 single point with band energies (6 atoms, 64 k-points, bands at 1 k-point): 24 s on 16 vCPUs (AMD EPYC).", "Our DFT code, r²SCAN single point with band energies (6 atoms, 144 k-points, bands at 4 k-points): 8 s on 4 vCPUs (AMD EPYC).", "Our DFT code, r²SCAN DFPT Γ-point phonons, permittivity and Born charges with their ground state (6 atoms, 64 k-points, further k-points of its own for the field's response): 33 s on 4 vCPUs (AMD EPYC).", "pydefect, finite-size charge corrections, 33 runs: 2 to 3 s each on 4 vCPUs (AMD EPYC), summing to 74 s.", "Its runs, timed or not, include those on the perfect crystal, and the semilocal search for the defect's structures."]}}